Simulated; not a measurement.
{"material": "amorphous P₂Si₂O₉ on GaN", "family": "amorphous insulators on GaN and silicon carbide", "design": {"channel": "GaN", "host": "P", "guest": "Si", "share": 0.5, "nitrogen": 0}, "what": "one periodic stack of amorphous P₂Si₂O₉ and GaN(0001), with two interfaces", "formula": "Ga120H18N120O90P18Si18", "method": "Quenched from the melt with the learned potential PET-MAD, and partly relaxed in r²SCAN with the channel's inner planes held. The barriers use this stack's line-up, HSE06 edges for the channel, and dielectric-dependent PBE0 edges for the vibrating glass. The channel is two mirrored halves, whose backs are capped with hydrogen and face each other across a gap.", "check_against_measurements": {"summary": "Barriers for holes were compared with 18 photoemission values from three groups, mostly of simple oxides on GaN. A change of insulator within one group's values was 0.63 eV off, against 1.03 eV for predicting no change, but among the metal oxides alone it was hardly better than predicting no change. Barriers for electrons failed the same check (1.6 eV off, no better than no change), and oxynitrides, the interface's own dipole and the other properties are unchecked.", "properties": {"barrier for holes": {"bar": "missed, with an error in a change of 0.63 eV, where 0.5 was allowed and predicting no change gives 1.03", "least_change_taken_as_resolved": "0.65 eV"}}, "failed": {"barrier for electrons": "an error in a change of 1.63 eV, against a bar of 0.50 and 1.60 for predicting no change"}}, "known_limit": "Against 12 measured cases on GaN and SiC, ten of this method's conduction edges were within about 0.8 eV, as often high as low. MgO's was about 3 eV too low, and that of an oxide of Al and Ti 1.5 eV too high. So a change in the barrier for electrons between insulators was no better than predicting none.", "caveats": ["By our own rule, a cell is partly crystallised if its cations' strongest Bragg peak is over half a perfect crystal's. Glassy ones have 0.15 to 0.4 of it, and some lie between.", "The hybrid's gaps of these glasses can miss those of real films by about 2 eV either way. Silica's is 9.9 eV against a measured 8.9 (Afanas'ev and Stesmans, 2000), and MgO's barriers on GaN are 2.3 eV for holes and 0.1 for electrons, against a measured 1.2 and 2.8 (Supardan and colleagues, 2019)."], "against_photoemission": "This very pair wasn't compared. In the check's SiO₂ on GaN, the barrier for holes is within 0.1 eV of the median of 2 series of measurements (whose values span 1.2 eV). This design may miss by another amount.", "quench_ps": 13.8, "partly_crystallised": false, "strongest_bragg_peak_of_the_cations": 0.263, "barriers_ev": {"electrons": 5.384, "holes": 0.665}, "r2scan_gap_at_one_k_point_ev": 0.359, "largest_force_left_ev_angstrom": 0.15, "structure_from_learned_potential": {"lattice_angstrom": [[9.567, 5.524, 0.0], [-9.567, 5.524, 0.0], [0.0, 0.0, 48.043]], "sites_fractional": [["Ga", 0.0044, 0.5013, 0.5807], ["Ga", 0.1693, 0.8342, 0.5834], ["Ga", 0.008, 0.0047, 0.5843], ["Ga", 0.1676, 0.3338, 0.5825], ["Ga", 0.3353, 0.6649, 0.5845], ["Ga", 0.3417, 0.1669, 0.5827], ["Ga", 0.4948, 0.4903, 0.5852], ["Ga", 0.6685, 0.8322, 0.5827], ["Ga", 0.5021, 0.9991, 0.5819], ["Ga", 0.6744, 0.335, 0.5839], ["Ga", 0.8368, 0.6615, 0.5858], ["Ga", 0.8343, 0.1659, 0.5836], ["N", 0.1717, 0.6694, 0.5702], ["N", 0.3361, 0.9986, 0.5698], ["N", 0.1742, 0.1688, 0.5703], ["N", 0.3344, 0.4987, 0.5704], ["N", 0.5006, 0.83, 0.5699], ["N", 0.5085, 0.3345, 0.5701], ["N", 0.6668, 0.6614, 0.5735], ["N", 0.8389, 0.0001, 0.5707], ["N", 0.6693, 0.1676, 0.5701], ["N", 0.8366, 0.5014, 0.5691], ["N", 0.9987, 0.8327, 0.5719], ["N", 0.9992, 0.3309, 0.5698], ["Ga", 0.1681, 0.6676, 0.5297], ["Ga", 0.3337, 0.9999, 0.5295], ["Ga", 0.1677, 0.1668, 0.5298], ["Ga", 0.3338, 0.5001, 0.53], ["Ga", 0.4995, 0.8324, 0.5297], ["Ga", 0.5017, 0.3339, 0.5299], ["Ga", 0.6667, 0.6652, 0.531], ["Ga", 0.8345, 0.0003, 0.53], ["Ga", 0.6673, 0.1676, 0.5297], ["Ga", 0.833, 0.5002, 0.5294], ["Ga", 0.9991, 0.8329, 0.5306], ["Ga", 0.9994, 0.3325, 0.5294], ["N", 0.0, 0.5, 0.5166], ["N", 0.1667, 0.8333, 0.5166], ["N", 0.0, 0.0, 0.5166], ["N", 0.1667, 0.3333, 0.5166], ["N", 0.3333, 0.6667, 0.5166], ["N", 0.3333, 0.1667, 0.5166], ["N", 0.5, 0.5, 0.5166], ["N", 0.6667, 0.8333, 0.5166], ["N", 0.5, 0.0, 0.5166], ["N", 0.6667, 0.3333, 0.5166], ["N", 0.8333, 0.6667, 0.5166], ["N", 0.8333, 0.1667, 0.5166], ["Ga", 0.0, 0.5, 0.4759], ["Ga", 0.1667, 0.8333, 0.4759], ["Ga", 0.0, 0.0, 0.4759], ["Ga", 0.1667, 0.3333, 0.4759], ["Ga", 0.3333, 0.6667, 0.4759], ["Ga", 0.3333, 0.1667, 0.4759], ["Ga", 0.5, 0.5, 0.4759], ["Ga", 0.6667, 0.8333, 0.4759], ["Ga", 0.5, 0.0, 0.4759], ["Ga", 0.6667, 0.3333, 0.4759], ["Ga", 0.8333, 0.6667, 0.4759], ["Ga", 0.8333, 0.1667, 0.4759], ["N", 0.1667, 0.6667, 0.4626], ["N", 0.3333, 1.0, 0.4626], ["N", 0.1667, 0.1667, 0.4626], ["N", 0.3333, 0.5, 0.4626], ["N", 0.5, 0.8333, 0.4626], ["N", 0.5, 0.3333, 0.4626], ["N", 0.6667, 0.6667, 0.4626], ["N", 0.8333, 1.0, 0.4626], ["N", 0.6667, 0.1667, 0.4626], ["N", 0.8333, 0.5, 0.4626], ["N", 0.0, 0.8333, 0.4626], ["N", 1.0, 0.3333, 0.4626], ["Ga", 0.1667, 0.6667, 0.4218], ["Ga", 0.3333, 1.0, 0.4218], ["Ga", 0.1667, 0.1667, 0.4218], ["Ga", 0.3333, 0.5, 0.4218], ["Ga", 0.5, 0.8333, 0.4218], ["Ga", 0.5, 0.3333, 0.4218], ["Ga", 0.6667, 0.6667, 0.4218], ["Ga", 0.8333, 1.0, 0.4218], ["Ga", 0.6667, 0.1667, 0.4218], ["Ga", 0.8333, 0.5, 0.4218], ["Ga", 0.0, 0.8333, 0.4218], ["Ga", 1.0, 0.3333, 0.4218], ["N", 0.0, 0.5, 0.4085], ["N", 0.1667, 0.8333, 0.4085], ["N", 0.0, 0.0, 0.4085], ["N", 0.1667, 0.3333, 0.4085], ["N", 0.3333, 0.6667, 0.4085], ["N", 0.3333, 0.1667, 0.4085], ["N", 0.5, 0.5, 0.4085], ["N", 0.6667, 0.8333, 0.4085], ["N", 0.5, 0.0, 0.4085], ["N", 0.6667, 0.3333, 0.4085], ["N", 0.8333, 0.6667, 0.4085], ["N", 0.8333, 0.1667, 0.4085], ["Ga", 0.0, 0.5, 0.3678], ["Ga", 0.1667, 0.8333, 0.3678], ["Ga", 0.0, 0.0, 0.3678], ["Ga", 0.1667, 0.3333, 0.3678], ["Ga", 0.3333, 0.6667, 0.3678], ["Ga", 0.3333, 0.1667, 0.3678], ["Ga", 0.5, 0.5, 0.3678], ["Ga", 0.6667, 0.8333, 0.3678], ["Ga", 0.5, 0.0, 0.3678], ["Ga", 0.6667, 0.3333, 0.3678], ["Ga", 0.8333, 0.6667, 0.3678], ["Ga", 0.8333, 0.1667, 0.3678], ["N", 0.1667, 0.6667, 0.3545], ["N", 0.3333, 1.0, 0.3545], ["N", 0.1667, 0.1667, 0.3545], ["N", 0.3333, 0.5, 0.3545], ["N", 0.5, 0.8333, 0.3545], ["N", 0.5, 0.3333, 0.3545], ["N", 0.6667, 0.6667, 0.3545], ["N", 0.8333, 1.0, 0.3545], ["N", 0.6667, 0.1667, 0.3545], ["N", 0.8333, 0.5, 0.3545], ["N", 0.0, 0.8333, 0.3545], ["N", 1.0, 0.3333, 0.3545], ["H", 0.3333, 1.0, 0.3332], ["H", 0.1667, 0.1667, 0.3332], ["H", 0.3333, 0.5, 0.3332], ["H", 0.5, 0.8333, 0.3332], ["H", 0.6667, 0.6667, 0.3332], ["H", 0.6667, 0.1667, 0.3332], ["H", 0.8333, 0.5, 0.3332], ["H", 0.0, 0.8333, 0.3332], ["H", 1.0, 0.3333, 0.3332], ["Ga", 0.9912, 0.5125, 0.0003], ["Ga", 0.1679, 0.8397, 0.9993], ["Ga", 0.9909, 0.9987, 0.9989], ["Ga", 0.1686, 0.3396, 0.9994], ["Ga", 0.3341, 0.6734, 0.0007], ["Ga", 0.3306, 0.1664, 0.0057], ["Ga", 0.4969, 0.5038, 0.9997], ["Ga", 0.6663, 0.8366, 0.0017], ["Ga", 0.5029, 0.9998, 0.001], ["Ga", 0.6618, 0.3273, 0.0003], ["Ga", 0.8414, 0.6616, 0.0001], ["Ga", 0.8312, 0.1687, 0.0029], ["N", 0.1639, 0.6706, 0.013], ["N", 0.3333, 0.0015, 0.0138], ["N", 0.1614, 0.1664, 0.0119], ["N", 0.3323, 0.5042, 0.0137], ["N", 0.5007, 0.8346, 0.015], ["N", 0.4959, 0.3358, 0.0128], ["N", 0.671, 0.6663, 0.011], ["N", 0.8334, 0.0023, 0.0155], ["N", 0.6656, 0.1668, 0.0153], ["N", 0.8215, 0.4915, 0.0156], ["N", 0.9984, 0.8369, 0.0127], ["N", 0.0018, 0.3439, 0.011], ["Ga", 0.1665, 0.667, 0.0538], ["Ga", 0.3333, 0.9986, 0.0547], ["Ga", 0.1642, 0.1661, 0.0542], ["Ga", 0.3334, 0.501, 0.0541], ["Ga", 0.5003, 0.8337, 0.0547], ["Ga", 0.5013, 0.3351, 0.0544], ["Ga", 0.6679, 0.6667, 0.0534], ["Ga", 0.8335, 0.9999, 0.055], ["Ga", 0.6664, 0.1667, 0.0549], ["Ga", 0.8319, 0.4987, 0.0551], ["Ga", 0.9998, 0.8341, 0.0537], ["Ga", 0.0005, 0.3355, 0.0535], ["N", 0.0, 0.5, 0.0674], ["N", 0.1667, 0.8333, 0.0674], ["N", 0.0, 0.0, 0.0674], ["N", 0.1667, 0.3333, 0.0674], ["N", 0.3333, 0.6667, 0.0674], ["N", 0.3333, 0.1667, 0.0674], ["N", 0.5, 0.5, 0.0674], ["N", 0.6667, 0.8333, 0.0674], ["N", 0.5, 0.0, 0.0674], ["N", 0.6667, 0.3333, 0.0674], ["N", 0.8333, 0.6667, 0.0674], ["N", 0.8333, 0.1667, 0.0674], ["Ga", 0.0, 0.5, 0.1081], ["Ga", 0.1667, 0.8333, 0.1081], ["Ga", 0.0, 0.0, 0.1081], ["Ga", 0.1667, 0.3333, 0.1081], ["Ga", 0.3333, 0.6667, 0.1081], ["Ga", 0.3333, 0.1667, 0.1081], ["Ga", 0.5, 0.5, 0.1081], ["Ga", 0.6667, 0.8333, 0.1081], ["Ga", 0.5, 0.0, 0.1081], ["Ga", 0.6667, 0.3333, 0.1081], ["Ga", 0.8333, 0.6667, 0.1081], ["Ga", 0.8333, 0.1667, 0.1081], ["N", 0.1667, 0.6667, 0.1214], ["N", 0.3333, 1.0, 0.1214], ["N", 0.1667, 0.1667, 0.1214], ["N", 0.3333, 0.5, 0.1214], ["N", 0.5, 0.8333, 0.1214], ["N", 0.5, 0.3333, 0.1214], ["N", 0.6667, 0.6667, 0.1214], ["N", 0.8333, 1.0, 0.1214], ["N", 0.6667, 0.1667, 0.1214], ["N", 0.8333, 0.5, 0.1214], ["N", 0.0, 0.8333, 0.1214], ["N", 1.0, 0.3333, 0.1214], ["Ga", 0.1667, 0.6667, 0.1622], ["Ga", 0.3333, 1.0, 0.1622], ["Ga", 0.1667, 0.1667, 0.1622], ["Ga", 0.3333, 0.5, 0.1622], ["Ga", 0.5, 0.8333, 0.1622], ["Ga", 0.5, 0.3333, 0.1622], ["Ga", 0.6667, 0.6667, 0.1622], ["Ga", 0.8333, 1.0, 0.1622], ["Ga", 0.6667, 0.1667, 0.1622], ["Ga", 0.8333, 0.5, 0.1622], ["Ga", 0.0, 0.8333, 0.1622], ["Ga", 1.0, 0.3333, 0.1622], ["N", 0.0, 0.5, 0.1755], ["N", 0.1667, 0.8333, 0.1755], ["N", 0.0, 0.0, 0.1755], ["N", 0.1667, 0.3333, 0.1755], ["N", 0.3333, 0.6667, 0.1755], ["N", 0.3333, 0.1667, 0.1755], ["N", 0.5, 0.5, 0.1755], ["N", 0.6667, 0.8333, 0.1755], ["N", 0.5, 0.0, 0.1755], ["N", 0.6667, 0.3333, 0.1755], ["N", 0.8333, 0.6667, 0.1755], ["N", 0.8333, 0.1667, 0.1755], ["Ga", 0.0, 0.5, 0.2162], ["Ga", 0.1667, 0.8333, 0.2162], ["Ga", 0.0, 0.0, 0.2162], ["Ga", 0.1667, 0.3333, 0.2162], ["Ga", 0.3333, 0.6667, 0.2162], ["Ga", 0.3333, 0.1667, 0.2162], ["Ga", 0.5, 0.5, 0.2162], ["Ga", 0.6667, 0.8333, 0.2162], ["Ga", 0.5, 0.0, 0.2162], ["Ga", 0.6667, 0.3333, 0.2162], ["Ga", 0.8333, 0.6667, 0.2162], ["Ga", 0.8333, 0.1667, 0.2162], ["N", 0.1667, 0.6667, 0.2296], ["N", 0.3333, 1.0, 0.2296], ["N", 0.1667, 0.1667, 0.2296], ["N", 0.3333, 0.5, 0.2296], ["N", 0.5, 0.8333, 0.2296], ["N", 0.5, 0.3333, 0.2296], ["N", 0.6667, 0.6667, 0.2296], ["N", 0.8333, 1.0, 0.2296], ["N", 0.6667, 0.1667, 0.2296], ["N", 0.8333, 0.5, 0.2296], ["N", 0.0, 0.8333, 0.2296], ["N", 1.0, 0.3333, 0.2296], ["H", 0.3333, 1.0, 0.2508], ["H", 0.1667, 0.1667, 0.2508], ["H", 0.3333, 0.5, 0.2508], ["H", 0.5, 0.8333, 0.2508], ["H", 0.6667, 0.6667, 0.2508], ["H", 0.6667, 0.1667, 0.2508], ["H", 0.8333, 0.5, 0.2508], ["H", 0.0, 0.8333, 0.2508], ["H", 1.0, 0.3333, 0.2508], ["O", 0.2517, 0.2401, 0.6514], ["O", 0.9297, 0.7601, 0.778], ["O", 0.1195, 0.6828, 0.7631], ["O", 0.6988, 0.7177, 0.7754], ["O", 0.3777, 0.1207, 0.8379], ["P", 0.8626, 0.4931, 0.6321], ["O", 0.8897, 0.0753, 0.7075], ["O", 0.6655, 0.8614, 0.6208], ["O", 0.3651, 0.9779, 0.8796], ["O", 0.6453, 0.1562, 0.9197], ["O", 0.8903, 0.4826, 0.6637], ["P", 0.8851, 0.1175, 0.8574], ["O", 0.3205, 0.8133, 0.6575], ["O", 0.7595, 0.9987, 0.8403], ["P", 0.0115, 0.2138, 0.6943], ["O", 0.7285, 0.1924, 0.7571], ["Si", 0.3149, 0.6644, 0.6534], ["P", 0.1536, 0.0358, 0.7794], ["Si", 0.5582, 0.16, 0.9463], ["O", 0.8165, 0.164, 0.8802], ["P", 0.4134, 0.2999, 0.6395], ["O", 0.7106, 0.955, 0.7671], ["O", 0.4907, 0.962, 0.7567], ["O", 0.3614, 0.3506, 0.921], ["O", 0.2384, 0.9937, 0.673], ["O", 0.8044, 0.6955, 0.8837], ["O", 0.4975, 0.7323, 0.7561], ["O", 0.0356, 0.5592, 0.7115], ["P", 0.4553, 0.1235, 0.8654], ["O", 0.0521, 0.5034, 0.8357], ["O", 0.4584, 0.6967, 0.67], ["O", 0.3238, 0.6333, 0.6215], ["O", 0.0027, 0.6473, 0.8708], ["Si", 0.1194, 0.6631, 0.8468], ["O", 0.1712, 0.0948, 0.9109], ["O", 0.0607, 0.8882, 0.8765], ["Si", 0.5909, 0.8372, 0.6817], ["O", 0.5826, 0.8016, 0.8068], ["O", 0.4753, 0.4404, 0.7717], ["P", 0.8179, 0.7136, 0.7552], ["O", 0.3072, 0.174, 0.7738], ["O", 0.8481, 0.6216, 0.6243], ["O", 0.5056, 0.3267, 0.663], ["Si", 0.6929, 0.0629, 0.902], ["O", 0.6487, 0.3055, 0.9631], ["O", 0.83, 0.1438, 0.9652], ["O", 0.281, 0.5752, 0.7953], ["O", 0.1423, 0.8726, 0.7216], ["O", 0.6021, 0.1672, 0.8613], ["O", 0.9503, 0.3127, 0.6895], ["Si", 0.339, 0.1958, 0.9138], ["Si", 0.0171, 0.4813, 0.6823], ["P", 0.9505, 0.7347, 0.8864], ["P", 0.9416, 0.4346, 0.8113], ["O", 0.1692, 0.5426, 0.6676], ["Si", 0.1473, 0.6182, 0.7365], ["O", 0.2103, 0.3407, 0.9616], ["O", 0.7728, 0.5835, 0.7407], ["O", 0.5691, 0.9194, 0.891], ["P", 0.6408, 0.0587, 0.77], ["O", 0.3419, 0.3179, 0.8161], ["O", 0.8444, 0.8395, 0.7358], ["P", 0.1069, 0.1869, 0.6379], ["O", 0.1216, 0.6085, 0.9402], ["O", 0.5578, 0.8894, 0.7105], ["O", 0.6109, 0.0482, 0.8017], ["P", 0.1128, 0.8893, 0.6928], ["O", 0.7904, 0.0161, 0.922], ["O", 0.9968, 0.9296, 0.6892], ["O", 0.9961, 0.5071, 0.6188], ["P", 0.3382, 0.4351, 0.9435], ["Si", 0.8635, 0.9147, 0.7061], ["Si", 0.6071, 0.941, 0.826], ["O", 0.4762, 0.8828, 0.8451], ["O", 0.2604, 0.7119, 0.8635], ["Si", 0.0528, 0.7064, 0.9462], ["O", 0.0481, 0.0476, 0.6226], ["O", 0.3434, 0.7791, 0.9103], ["O", 0.1346, 0.0591, 0.8117], ["O", 0.4389, 0.4279, 0.6213], ["O", 0.5329, 0.9964, 0.6198], ["Si", 0.2609, 0.1668, 0.8315], ["O", 0.9355, 0.0313, 0.8763], ["O", 0.1127, 0.3023, 0.6197], ["O", 0.5124, 0.022, 0.9643], ["O", 0.731, 0.3604, 0.6218], ["O", 0.1734, 0.8652, 0.6202], ["O", 0.1242, 0.762, 0.8212], ["O", 0.0478, 0.0396, 0.762], ["O", 0.4085, 0.1532, 0.9384], ["Si", 0.4533, 0.829, 0.7362], ["O", 0.1627, 0.4854, 0.7475], ["Si", 0.086, 0.0441, 0.8814], ["O", 0.431, 0.2226, 0.8857], ["P", 0.6208, 0.7975, 0.7765], ["O", 0.3094, 0.5347, 0.9262], ["O", 0.9478, 0.0006, 0.9606], ["Si", 0.2091, 0.8619, 0.6515], ["O", 0.2062, 0.3301, 0.7763], ["O", 0.1474, 0.2722, 0.7074], ["O", 0.301, 0.732, 0.7246], ["O", 0.6481, 0.9797, 0.6624], ["O", 0.7249, 0.8197, 0.6879], ["P", 0.6618, 0.9931, 0.6304], ["P", 0.1776, 0.457, 0.779], ["O", 0.0235, 0.3844, 0.7901], ["Si", 0.0602, 0.7328, 0.7889], ["O", 0.9969, 0.2255, 0.841], ["P", 0.3468, 0.3284, 0.783], ["O", 0.069, 0.7621, 0.6718], ["O", 0.0051, 0.1585, 0.6625], ["O", 0.8081, 0.3146, 0.8189], ["O", 0.4711, 0.5079, 0.9613], ["O", 0.1804, 0.9133, 0.7804], ["O", 0.6872, 0.8736, 0.9641], ["O", 0.9324, 0.612, 0.9702], ["O", 0.3887, 0.1779, 0.6197], ["O", 0.7968, 0.1257, 0.622], ["P", 0.8143, 0.0073, 0.9529], ["O", 0.3647, 0.7155, 0.9645], ["Si", 0.2899, 0.6707, 0.9347], ["Si", 0.4031, 0.8473, 0.8778], ["O", 0.1596, 0.8505, 0.9617], ["O", 0.1934, 0.1641, 0.8608], ["O", 0.9361, 0.5573, 0.7973], ["O", 0.9899, 0.7348, 0.9184]]}, "structure_after_r2scan": {"lattice_angstrom": [[9.567, 5.524, 0.0], [-9.567, 5.524, 0.0], [0.0, 0.0, 48.043]], "sites_fractional": [["Ga", 0.0049, 0.5012, 0.5809], ["Ga", 0.1699, 0.8345, 0.5838], ["Ga", 0.0081, 0.0043, 0.5845], ["Ga", 0.1682, 0.3336, 0.5829], ["Ga", 0.3358, 0.6651, 0.5848], ["Ga", 0.3424, 0.167, 0.5831], ["Ga", 0.4942, 0.4901, 0.5851], ["Ga", 0.6687, 0.8324, 0.583], ["Ga", 0.5027, 0.9991, 0.5822], ["Ga", 0.6751, 0.3349, 0.5841], ["Ga", 0.8369, 0.6612, 0.5859], ["Ga", 0.8345, 0.1654, 0.584], ["N", 0.1722, 0.6697, 0.5703], ["N", 0.3369, 0.9991, 0.57], ["N", 0.1747, 0.1686, 0.5704], ["N", 0.334, 0.4987, 0.5704], ["N", 0.5011, 0.8301, 0.5699], ["N", 0.5092, 0.3346, 0.5701], ["N", 0.6668, 0.6615, 0.5735], ["N", 0.8394, 0.0001, 0.5708], ["N", 0.6701, 0.1677, 0.5702], ["N", 0.837, 0.5013, 0.5691], ["N", 0.9991, 0.8326, 0.572], ["N", 0.9995, 0.3306, 0.57], ["Ga", 0.1683, 0.6678, 0.5299], ["Ga", 0.3339, 0.0001, 0.5297], ["Ga", 0.1679, 0.167, 0.53], ["Ga", 0.3336, 0.5001, 0.5301], ["Ga", 0.4994, 0.8324, 0.5298], ["Ga", 0.5018, 0.3339, 0.5301], ["Ga", 0.6667, 0.6652, 0.5311], ["Ga", 0.8346, 0.0004, 0.5302], ["Ga", 0.6673, 0.1676, 0.5299], ["Ga", 0.833, 0.5002, 0.5295], ["Ga", 0.9992, 0.8329, 0.5308], ["Ga", 0.9994, 0.3324, 0.5296], ["N", 0.0, 0.5, 0.5166], ["N", 0.1667, 0.8333, 0.5166], ["N", 0.0, 0.0, 0.5166], ["N", 0.1667, 0.3333, 0.5166], ["N", 0.3333, 0.6667, 0.5166], ["N", 0.3333, 0.1667, 0.5166], ["N", 0.5, 0.5, 0.5166], ["N", 0.6667, 0.8333, 0.5166], ["N", 0.5, 0.0, 0.5166], ["N", 0.6667, 0.3333, 0.5166], ["N", 0.8333, 0.6667, 0.5166], ["N", 0.8333, 0.1667, 0.5166], ["Ga", 0.0, 0.5, 0.4759], ["Ga", 0.1667, 0.8333, 0.4759], ["Ga", 0.0, 0.0, 0.4759], ["Ga", 0.1667, 0.3333, 0.4759], ["Ga", 0.3333, 0.6667, 0.4759], ["Ga", 0.3333, 0.1667, 0.4759], ["Ga", 0.5, 0.5, 0.4759], ["Ga", 0.6667, 0.8333, 0.4759], ["Ga", 0.5, 0.0, 0.4759], ["Ga", 0.6667, 0.3333, 0.4759], ["Ga", 0.8333, 0.6667, 0.4759], ["Ga", 0.8333, 0.1667, 0.4759], ["N", 0.1667, 0.6667, 0.4626], ["N", 0.3333, 1.0, 0.4626], ["N", 0.1667, 0.1667, 0.4626], ["N", 0.3333, 0.5, 0.4626], ["N", 0.5, 0.8333, 0.4626], ["N", 0.5, 0.3333, 0.4626], ["N", 0.6667, 0.6667, 0.4626], ["N", 0.8333, 1.0, 0.4626], ["N", 0.6667, 0.1667, 0.4626], ["N", 0.8333, 0.5, 0.4626], ["N", 0.0, 0.8333, 0.4626], ["N", 1.0, 0.3333, 0.4626], ["Ga", 0.1667, 0.6667, 0.4218], ["Ga", 0.3333, 1.0, 0.4218], ["Ga", 0.1667, 0.1667, 0.4218], ["Ga", 0.3333, 0.5, 0.4218], ["Ga", 0.5, 0.8333, 0.4218], ["Ga", 0.5, 0.3333, 0.4218], ["Ga", 0.6667, 0.6667, 0.4218], ["Ga", 0.8333, 1.0, 0.4218], ["Ga", 0.6667, 0.1667, 0.4218], ["Ga", 0.8333, 0.5, 0.4218], ["Ga", 0.0, 0.8333, 0.4218], ["Ga", 1.0, 0.3333, 0.4218], ["N", 0.0, 0.5, 0.4085], ["N", 0.1667, 0.8333, 0.4085], ["N", 0.0, 0.0, 0.4085], ["N", 0.1667, 0.3333, 0.4085], ["N", 0.3333, 0.6667, 0.4085], ["N", 0.3333, 0.1667, 0.4085], ["N", 0.5, 0.5, 0.4085], ["N", 0.6667, 0.8333, 0.4085], ["N", 0.5, 0.0, 0.4085], ["N", 0.6667, 0.3333, 0.4085], ["N", 0.8333, 0.6667, 0.4085], ["N", 0.8333, 0.1667, 0.4085], ["Ga", 0.0, 0.5, 0.3678], ["Ga", 0.1667, 0.8333, 0.3678], ["Ga", 0.0, 0.0, 0.3678], ["Ga", 0.1667, 0.3333, 0.3678], ["Ga", 0.3333, 0.6667, 0.3678], ["Ga", 0.3333, 0.1667, 0.3678], ["Ga", 0.5, 0.5, 0.3678], ["Ga", 0.6667, 0.8333, 0.3678], ["Ga", 0.5, 0.0, 0.3678], ["Ga", 0.6667, 0.3333, 0.3678], ["Ga", 0.8333, 0.6667, 0.3678], ["Ga", 0.8333, 0.1667, 0.3678], ["N", 0.1667, 0.6667, 0.3545], ["N", 0.3333, 1.0, 0.3545], ["N", 0.1667, 0.1667, 0.3545], ["N", 0.3333, 0.5, 0.3545], ["N", 0.5, 0.8333, 0.3545], ["N", 0.5, 0.3333, 0.3545], ["N", 0.6667, 0.6667, 0.3545], ["N", 0.8333, 1.0, 0.3545], ["N", 0.6667, 0.1667, 0.3545], ["N", 0.8333, 0.5, 0.3545], ["N", 0.0, 0.8333, 0.3545], ["N", 1.0, 0.3333, 0.3545], ["H", 0.3333, 1.0, 0.3332], ["H", 0.1667, 0.1667, 0.3332], ["H", 0.3333, 0.5, 0.3332], ["H", 0.5, 0.8333, 0.3332], ["H", 0.6667, 0.6667, 0.3332], ["H", 0.6667, 0.1667, 0.3332], ["H", 0.8333, 0.5, 0.3332], ["H", 0.0, 0.8333, 0.3332], ["H", 1.0, 0.3333, 0.3332], ["Ga", 0.9916, 0.5119, 0.9995], ["Ga", 0.1674, 0.839, 0.9986], ["Ga", 0.99, 0.998, 0.9983], ["Ga", 0.1694, 0.3392, 0.9991], ["Ga", 0.3341, 0.6729, 0.001], ["Ga", 0.3308, 0.1663, 0.0047], ["Ga", 0.4971, 0.5034, 0.9994], ["Ga", 0.6657, 0.8364, 0.0014], ["Ga", 0.5033, 0.9998, 0.0005], ["Ga", 0.6624, 0.3278, 0.0003], ["Ga", 0.8412, 0.6607, 0.9996], ["Ga", 0.8315, 0.1687, 0.0026], ["N", 0.1635, 0.6703, 0.013], ["N", 0.3331, 0.0013, 0.0134], ["N", 0.1611, 0.1655, 0.0118], ["N", 0.3327, 0.5035, 0.0138], ["N", 0.5011, 0.8353, 0.0151], ["N", 0.4959, 0.3354, 0.0129], ["N", 0.6709, 0.6664, 0.011], ["N", 0.8335, 0.0021, 0.0154], ["N", 0.6661, 0.1668, 0.0152], ["N", 0.8226, 0.4919, 0.0157], ["N", 0.9982, 0.8366, 0.0125], ["N", 0.0026, 0.3437, 0.011], ["Ga", 0.1662, 0.667, 0.0536], ["Ga", 0.3333, 0.9987, 0.0543], ["Ga", 0.1642, 0.1659, 0.0539], ["Ga", 0.3334, 0.5008, 0.054], ["Ga", 0.5004, 0.834, 0.0546], ["Ga", 0.5009, 0.3348, 0.0542], ["Ga", 0.6679, 0.6667, 0.0531], ["Ga", 0.8335, 1.0, 0.0548], ["Ga", 0.6665, 0.1666, 0.0547], ["Ga", 0.832, 0.4987, 0.055], ["Ga", 0.9997, 0.8341, 0.0533], ["Ga", 0.0007, 0.3358, 0.0532], ["N", 0.0, 0.5, 0.0674], ["N", 0.1667, 0.8333, 0.0674], ["N", 0.0, 0.0, 0.0674], ["N", 0.1667, 0.3333, 0.0674], ["N", 0.3333, 0.6667, 0.0674], ["N", 0.3333, 0.1667, 0.0674], ["N", 0.5, 0.5, 0.0674], ["N", 0.6667, 0.8333, 0.0674], ["N", 0.5, 0.0, 0.0674], ["N", 0.6667, 0.3333, 0.0674], ["N", 0.8333, 0.6667, 0.0674], ["N", 0.8333, 0.1667, 0.0674], ["Ga", 0.0, 0.5, 0.1081], ["Ga", 0.1667, 0.8333, 0.1081], ["Ga", 0.0, 0.0, 0.1081], ["Ga", 0.1667, 0.3333, 0.1081], ["Ga", 0.3333, 0.6667, 0.1081], ["Ga", 0.3333, 0.1667, 0.1081], ["Ga", 0.5, 0.5, 0.1081], ["Ga", 0.6667, 0.8333, 0.1081], ["Ga", 0.5, 0.0, 0.1081], ["Ga", 0.6667, 0.3333, 0.1081], ["Ga", 0.8333, 0.6667, 0.1081], ["Ga", 0.8333, 0.1667, 0.1081], ["N", 0.1667, 0.6667, 0.1214], ["N", 0.3333, 1.0, 0.1214], ["N", 0.1667, 0.1667, 0.1214], ["N", 0.3333, 0.5, 0.1214], ["N", 0.5, 0.8333, 0.1214], ["N", 0.5, 0.3333, 0.1214], ["N", 0.6667, 0.6667, 0.1214], ["N", 0.8333, 1.0, 0.1214], ["N", 0.6667, 0.1667, 0.1214], ["N", 0.8333, 0.5, 0.1214], ["N", 0.0, 0.8333, 0.1214], ["N", 1.0, 0.3333, 0.1214], ["Ga", 0.1667, 0.6667, 0.1622], ["Ga", 0.3333, 1.0, 0.1622], ["Ga", 0.1667, 0.1667, 0.1622], ["Ga", 0.3333, 0.5, 0.1622], ["Ga", 0.5, 0.8333, 0.1622], ["Ga", 0.5, 0.3333, 0.1622], ["Ga", 0.6667, 0.6667, 0.1622], ["Ga", 0.8333, 1.0, 0.1622], ["Ga", 0.6667, 0.1667, 0.1622], ["Ga", 0.8333, 0.5, 0.1622], ["Ga", 0.0, 0.8333, 0.1622], ["Ga", 1.0, 0.3333, 0.1622], ["N", 0.0, 0.5, 0.1755], ["N", 0.1667, 0.8333, 0.1755], ["N", 0.0, 0.0, 0.1755], ["N", 0.1667, 0.3333, 0.1755], ["N", 0.3333, 0.6667, 0.1755], ["N", 0.3333, 0.1667, 0.1755], ["N", 0.5, 0.5, 0.1755], ["N", 0.6667, 0.8333, 0.1755], ["N", 0.5, 0.0, 0.1755], ["N", 0.6667, 0.3333, 0.1755], ["N", 0.8333, 0.6667, 0.1755], ["N", 0.8333, 0.1667, 0.1755], ["Ga", 0.0, 0.5, 0.2162], ["Ga", 0.1667, 0.8333, 0.2162], ["Ga", 0.0, 0.0, 0.2162], ["Ga", 0.1667, 0.3333, 0.2162], ["Ga", 0.3333, 0.6667, 0.2162], ["Ga", 0.3333, 0.1667, 0.2162], ["Ga", 0.5, 0.5, 0.2162], ["Ga", 0.6667, 0.8333, 0.2162], ["Ga", 0.5, 0.0, 0.2162], ["Ga", 0.6667, 0.3333, 0.2162], ["Ga", 0.8333, 0.6667, 0.2162], ["Ga", 0.8333, 0.1667, 0.2162], ["N", 0.1667, 0.6667, 0.2296], ["N", 0.3333, 1.0, 0.2296], ["N", 0.1667, 0.1667, 0.2296], ["N", 0.3333, 0.5, 0.2296], ["N", 0.5, 0.8333, 0.2296], ["N", 0.5, 0.3333, 0.2296], ["N", 0.6667, 0.6667, 0.2296], ["N", 0.8333, 1.0, 0.2296], ["N", 0.6667, 0.1667, 0.2296], ["N", 0.8333, 0.5, 0.2296], ["N", 0.0, 0.8333, 0.2296], ["N", 1.0, 0.3333, 0.2296], ["H", 0.3333, 1.0, 0.2508], ["H", 0.1667, 0.1667, 0.2508], ["H", 0.3333, 0.5, 0.2508], ["H", 0.5, 0.8333, 0.2508], ["H", 0.6667, 0.6667, 0.2508], ["H", 0.6667, 0.1667, 0.2508], ["H", 0.8333, 0.5, 0.2508], ["H", 0.0, 0.8333, 0.2508], ["H", 1.0, 0.3333, 0.2508], ["O", 0.2492, 0.2373, 0.6515], ["O", 0.9344, 0.7703, 0.7783], ["O", 0.1156, 0.6822, 0.7633], ["O", 0.6994, 0.7147, 0.7761], ["O", 0.374, 0.1159, 0.8378], ["P", 0.8629, 0.4933, 0.6323], ["O", 0.8936, 0.0808, 0.7084], ["O", 0.6652, 0.8612, 0.6209], ["O", 0.3605, 0.9777, 0.8803], ["O", 0.6494, 0.1635, 0.9196], ["O", 0.8914, 0.484, 0.6637], ["P", 0.8779, 0.1073, 0.8575], ["O", 0.3186, 0.8128, 0.6576], ["O", 0.7474, 0.9812, 0.8429], ["P", 0.0135, 0.2172, 0.6945], ["O", 0.7273, 0.1887, 0.7618], ["Si", 0.3159, 0.6656, 0.6538], ["P", 0.1615, 0.041, 0.7782], ["Si", 0.5605, 0.1636, 0.9461], ["O", 0.8148, 0.1618, 0.8799], ["P", 0.4105, 0.3013, 0.6397], ["O", 0.7076, 0.9495, 0.7701], ["O", 0.4911, 0.9595, 0.7583], ["O", 0.3616, 0.3495, 0.9206], ["O", 0.2355, 0.9914, 0.6736], ["O", 0.7987, 0.7066, 0.8883], ["O", 0.4969, 0.7287, 0.757], ["O", 0.0396, 0.562, 0.7116], ["P", 0.4522, 0.1201, 0.8652], ["O", 0.0491, 0.5067, 0.8358], ["O", 0.4601, 0.6992, 0.6702], ["O", 0.3257, 0.6353, 0.6217], ["O", 0.9724, 0.6412, 0.8674], ["Si", 0.1062, 0.6649, 0.8471], ["O", 0.1721, 0.095, 0.9111], ["O", 0.0574, 0.8846, 0.878], ["Si", 0.5917, 0.8383, 0.6828], ["O", 0.5761, 0.7861, 0.8085], ["O", 0.47, 0.451, 0.773], ["P", 0.8212, 0.7183, 0.7558], ["O", 0.3139, 0.1835, 0.774], ["O", 0.8466, 0.6202, 0.6242], ["O", 0.5065, 0.3361, 0.6627], ["Si", 0.6899, 0.0645, 0.9017], ["O", 0.6507, 0.308, 0.9633], ["O", 0.8324, 0.146, 0.9651], ["O", 0.2764, 0.5772, 0.7965], ["O", 0.136, 0.8632, 0.7216], ["O", 0.597, 0.1571, 0.8609], ["O", 0.9507, 0.3144, 0.6892], ["Si", 0.3401, 0.195, 0.9133], ["Si", 0.0188, 0.4832, 0.6826], ["P", 0.941, 0.7324, 0.8871], ["P", 0.9368, 0.4386, 0.8115], ["O", 0.1689, 0.5421, 0.6671], ["Si", 0.1489, 0.6197, 0.7372], ["O", 0.2127, 0.3382, 0.9616], ["O", 0.783, 0.5914, 0.7406], ["O", 0.5619, 0.9218, 0.8921], ["P", 0.6375, 0.0525, 0.7734], ["O", 0.3426, 0.3182, 0.8173], ["O", 0.8417, 0.8441, 0.7368], ["P", 0.1038, 0.1844, 0.6384], ["O", 0.1237, 0.6014, 0.943], ["O", 0.5594, 0.8885, 0.7118], ["O", 0.5987, 0.0317, 0.8049], ["P", 0.1086, 0.8858, 0.6931], ["O", 0.7873, 0.0162, 0.9219], ["O", 0.9964, 0.9312, 0.6898], ["O", 0.9964, 0.5084, 0.6188], ["P", 0.3403, 0.4332, 0.9433], ["Si", 0.8651, 0.9189, 0.7072], ["Si", 0.5952, 0.9212, 0.8282], ["O", 0.4616, 0.8559, 0.847], ["O", 0.2372, 0.7153, 0.8669], ["Si", 0.0523, 0.6993, 0.946], ["O", 0.0453, 0.0456, 0.6228], ["O", 0.3397, 0.7768, 0.9119], ["O", 0.1354, 0.0612, 0.8104], ["O", 0.4288, 0.424, 0.6205], ["O", 0.5321, 0.9948, 0.6199], ["Si", 0.2584, 0.1637, 0.8313], ["O", 0.9333, 0.0284, 0.8773], ["O", 0.11, 0.299, 0.6198], ["O", 0.5151, 0.0249, 0.964], ["O", 0.732, 0.3601, 0.6219], ["O", 0.1746, 0.8669, 0.6204], ["O", 0.1245, 0.7685, 0.8213], ["O", 0.0607, 0.0452, 0.7594], ["O", 0.41, 0.1555, 0.9386], ["Si", 0.4548, 0.8283, 0.7376], ["O", 0.1647, 0.4873, 0.7484], ["Si", 0.0836, 0.0414, 0.8819], ["O", 0.4317, 0.2232, 0.8853], ["P", 0.6176, 0.7903, 0.7782], ["O", 0.3125, 0.5343, 0.9265], ["O", 0.9444, 0.9975, 0.9603], ["Si", 0.2067, 0.861, 0.652], ["O", 0.2011, 0.3304, 0.7785], ["O", 0.1524, 0.2799, 0.7062], ["O", 0.3027, 0.7344, 0.7256], ["O", 0.6464, 0.9792, 0.6628], ["O", 0.7288, 0.8254, 0.6881], ["P", 0.6608, 0.992, 0.631], ["P", 0.1737, 0.4587, 0.7801], ["O", 0.0179, 0.3887, 0.7901], ["Si", 0.0616, 0.7381, 0.789], ["O", 0.9839, 0.2084, 0.8391], ["P", 0.3454, 0.3339, 0.7843], ["O", 0.0645, 0.7605, 0.6713], ["O", 0.0027, 0.157, 0.6628], ["O", 0.8033, 0.3209, 0.8195], ["O", 0.4727, 0.5041, 0.9613], ["O", 0.1885, 0.9186, 0.7796], ["O", 0.6844, 0.876, 0.9642], ["O", 0.9304, 0.6089, 0.9701], ["O", 0.3891, 0.1792, 0.6201], ["O", 0.7954, 0.1247, 0.6222], ["P", 0.8125, 0.008, 0.9526], ["O", 0.3705, 0.714, 0.9651], ["Si", 0.2912, 0.6675, 0.9359], ["Si", 0.3924, 0.8429, 0.8792], ["O", 0.1567, 0.8459, 0.9611], ["O", 0.1885, 0.1576, 0.8606], ["O", 0.9338, 0.5636, 0.7978], ["O", 0.9931, 0.7173, 0.9172]]}, "definitions": "The barrier for holes is the channel's valence edge less the insulator's, and that for electrons is the insulator's conduction edge less the channel's. By our own rule, the glass's valence edge passes over one filled level for every 20 anions, which in oxides usually puts it 0.2 to 0.7 eV under the highest, and with nitrogen can put it further. Its conduction edge passes over up to as many empty levels that are spread over fewer than ten atoms.", "run_times": ["r²SCAN and HSE06 on the channel's crystal (4 atoms): 11 s on 16 vCPUs (Intel Xeon).", "melt, quench and vibrations of the glass with PET-MAD, 6 runs (117 atoms): 1,514 to 3,008 s each on 4 vCPUs (AMD EPYC, Intel Xeon).", "r²SCAN relaxation of the glass in the DFT code, 6 runs (117 atoms): 183 to 1,057 s each on 16 vCPUs (AMD EPYC).", "levels of the glass in the DFT code, once with HSE06 and twice with dielectric-dependent PBE0, 6 runs (117 atoms): 254 to 480 s each on 16 vCPUs (AMD EPYC).", "melt and quench of the insulator on the channel with PET-MAD, 10 runs (294 atoms): 775 to 1,729 s each on 16 vCPUs (AMD EPYC, Intel Xeon).", "r²SCAN relaxation of the stack in the DFT code, 10 runs (384 atoms): 437 to 1,149 s each on 16 vCPUs (AMD EPYC, Intel Xeon)."]}